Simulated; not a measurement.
{"formula": "LaYRu", "space_group": "P2_1/c", "property": "electric field gradients and quadrupole couplings", "method": {"name": "r²SCAN", "program": "dft", "known_error": "In our tests on 74 crystals, 83 quadrupole couplings of various elements lay typically 10% from the measured ones, and within 25% four times in five, though small ones can be far off."}, "notes": ["The gradients are for atoms at rest. Vzz is the tensor's principal value of largest size. A coupling is the size of eQVzz/h, for the isotope's tabulated quadrupole moment Q (Stone, IAEA, INDC(NDS)-0833, 2021)."], "caution": "Some of these results are doubtful; see the notes after them.", "values": {"sites": {"La": {"Vzz_1e21_V_per_m2": 12.2, "asymmetry": 0.52, "Vzz_axis": "at 23° to its shortest bond (to Ru)", "isotope": "139La", "quadrupole_coupling_size_MHz": 61.0, "highest_NQR_line_MHz": 12.7}, "Y": {"Vzz_1e21_V_per_m2": 8.0, "asymmetry": 0.56}, "Ru": {"Vzz_1e21_V_per_m2": -3.74, "asymmetry": 0.67, "isotope": "101Ru", "quadrupole_coupling_size_MHz": 41.6, "highest_NQR_line_MHz": 11.6}}}, "structure": {"cell": {"a": 6.66, "b": 6.909, "c": 9.987, "beta": 130.08}, "sites": [["La", "4e", 0.1552, 0.0633, 0.3884], ["Y", "4e", 0.3673, 0.5664, 0.6067], ["Ru", "4e", 0.3139, 0.7492, 0.3293]], "relaxed_in": "r²SCAN", "starting_structure": "a calculated one from the Alexandria database"}, "ground_state": {"method": "r²SCAN", "program": "dft", "energy_above_hull_meV_per_atom": 58, "magnetic_order": "none"}, "notes_on_the_results": {"notes": ["At Y and Ru, a coarser mesh of k-points may change the gradient by up to a quarter, or by 0.04 × 10²¹ V/m² where it is small."]}, "run_times": {"this_property": ["r²SCAN single point with electric field gradients, 2 runs (12 atoms): 23 s (256 k-points) and 29 s (560 k-points) on 16 vCPUs."]}}